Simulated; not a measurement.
{"formula": "Ta8N", "space_group": "P4_2/mnm", "property": "electric field gradients and quadrupole couplings", "method": {"name": "r²SCAN", "program": "dft", "known_error": "In our tests on 74 crystals, 83 quadrupole couplings of various elements lay typically 10% from the measured ones, and within 25% four times in five, though small ones can be far off."}, "notes": ["The gradients are for atoms at rest. Vzz is the tensor's principal value of largest size. A coupling is the size of eQVzz/h, for the isotope's tabulated quadrupole moment Q (Stone, IAEA, INDC(NDS)-0833, 2021). A site's number counts its element's sites in the structure's order.", "Spin–orbit coupling is left out, which can move the gradients at and beside Ta. In our tests it moved some heavy elements' by next to nothing, and Bi's in Bi₂Se₃ by over half."], "caution": "Some of these results are doubtful; see the notes after them.", "structure": {"cell": {"a": 9.615, "c": 3.237}, "sites": [["Ta", "4f", 0.1517, 0.1517, 0], ["Ta", "4f", 0.3857, 0.3857, 0], ["Ta", "8i", 0.1136, 0.6301, 0], ["N", "2a", 0, 0, 0]], "relaxed_in": "r²SCAN", "starting_structure": "a guess, made by putting other elements into another crystal's structure, and relaxing or resizing it with learned potentials"}, "values": {"sites": {"Ta1": {"Vzz_1e21_V_per_m2": -23.3, "asymmetry": 0.36, "isotope": "181Ta", "quadrupole_coupling_size_MHz": 1788, "highest_NQR_line_MHz": 378}, "Ta2": {"Vzz_1e21_V_per_m2": -4.05, "asymmetry": 0.57, "isotope": "181Ta", "quadrupole_coupling_size_MHz": 310, "highest_NQR_line_MHz": 64.2}, "Ta3": {"Vzz_1e21_V_per_m2": 15.2, "asymmetry": 0.11, "isotope": "181Ta", "quadrupole_coupling_size_MHz": 1167, "highest_NQR_line_MHz": 250}, "N": {"Vzz_1e21_V_per_m2": -3.24, "asymmetry": 0.26, "Vzz_axis": "at right angles to c (towards a neighbouring Ta)", "isotope": "14N", "quadrupole_coupling_size_MHz": 1.6, "highest_NQR_line_MHz": 1.31}}}, "ground_state": {"method": "r²SCAN", "program": "dft", "energy_above_hull_meV_per_atom": 7, "magnetic_order": "none"}, "notes_on_the_results": {"notes": ["By Löwdin's projections, N's p orbital along the axis of Vzz holds 1.44 electrons, and the two across it 1.36 each on average. These counts move charge from anions to cations, so they compare only between sites with like neighbours, and to about 0.03 electron. So small an imbalance says little about the gradient.", "At Ta1, Ta2 and Ta3, a coarser mesh of k-points may change the gradient by up to a quarter, or by 0.04 × 10²¹ V/m² where it is small."]}, "run_times": {"this_property": ["r²SCAN single point with electric field gradients (18 atoms, 640 k-points): 16 s on 16 vCPUs (AMD EPYC).", "r²SCAN single point with electric field gradients (18 atoms, 288 k-points): 17 s on 4 vCPUs (AMD EPYC).", "r²SCAN single point (18 atoms, 288 k-points): 49 s on 4 vCPUs (AMD EPYC).", "Together these used 8.7 vCPU-minutes."]}}